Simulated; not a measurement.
{"material": "amorphous Sn₇₄Si₂₆ oxide", "nominal_atomic_percent": {"O": 66.67, "Si": 8.67, "Sn": 24.67}, "how_its_cells_were_made": "The learned potential PET-MAD-S 1.6 cooled 6 melts of about 102 atoms (starting temperature 3300 to 4100 K) at 73 to 90 K/ps, with its pressure corrected to DFT's, to 45% of their starting temperature, and then to 300 K in a few ps. VASP, in r²SCAN+rVV10 without spin, then relaxed each glass's atoms and volume at 0 K. Springs kept the hot anions from pairing. So fast a quench leaves more disorder than a real glass has, and the composition may really crystallise or unmix.", "cells": 6, "density": {"method": "The volume that VASP's r²SCAN+rVV10 gave after the learned potential's quench.", "known_error": "It was 4% from the measured density (root mean square) in 45 oxide glasses and dense films.", "g_per_cm3": 5.42}, "thermal_conductivity": {"method": "Calculated by the harmonic theory of Allen and Feldman, in r²SCAN+rVV10 without spin, by our plane-wave PAW DFT code. That relaxed each cell's atoms again at its volume, to 0.003 eV/Å, and found its force constants by perturbation theory, at 500 eV and Γ. They were interpolated to 4×4×4 wavevectors, with the long-ranged forces of the Born charges. A mode's diffusivity sums its couplings to the others by the heat flux, and we gave that sum's delta function a Gaussian's standard deviation of 1.2 meV, which is four spacings of the lower half of the modes. The modes have Bose–Einstein statistics, and the structure is frozen at every temperature. Anharmonicity, the long free paths of sound waves, any electrons' heat and a film's interfaces are left out.", "known_error": "It usually reads low, and it failed its check on films. For about 55 bulk oxide glasses at room temperature, it gave a median 0.8 of the measured value, and 0.65 to 1.1 for eight in ten. About a quarter of those were measured as diffusivities, which we multiplied by our own heat capacities. For 19 oxide and nitride films the median was 0.8 too, but that range was 0.5 to 1.6, and it predicted the changes between one laboratory's films no better than assuming none. In–Zn and In–Ga–Zn oxides read 0.45 to 0.75, and no oxide of Hf or Zr could be checked. Other temperatures are nearly unchecked, and the cold values can be much lower still, as Si₃N₄'s was at 100 K.", "numerical_tests": "In tests on three to fourteen oxide cells each, other k-points, a higher cutoff or HSE06 moved the value at 300 K by under 2%. Twice the atoms moved Al₂O₃'s by 2%, and SiO₂'s by −1 ± 8%. VASP's force constants, with our own sum, agreed within 3% in two cells.", "at_300_k_w_per_m_k": 0.67, "its_standard_error_over_the_cells": 0.02, "by_cell_at_300_k_w_per_m_k": {"1": 0.618, "2": 0.716, "3": 0.675, "4": 0.684, "5": 0.728, "6": 0.599}, "thermal_diffusivity_at_300_k_mm2_per_s": 0.296, "by_temperature_w_per_m_k": {"100 K": 0.377, "150 K": 0.496, "200 K": 0.575, "250 K": 0.631, "300 K": 0.67, "400 K": 0.719, "500 K": 0.747, "600 K": 0.764}}, "minimum_thermal_conductivity": {"method": "Cahill and Pohl's formula, for comparison, with the speeds of sound from Voigt's averages of VASP's r²SCAN+rVV10 elastic constants. For those a learned potential proposed how the ions follow a strain.", "known_error": "For about 75 oxides and nitrides, the value at 300 K was a median 1.0 times the measured one, and 0.7 to 1.6 for eight in ten. Such cells' Young's moduli average about a fifth under the measured ones, so the speeds are probably a tenth low.", "longitudinal_and_transverse_speeds_km_per_s": [4.98, 2.7], "at_300_k_w_per_m_k": 0.94, "at_high_temperature_w_per_m_k": 1.0}, "thermodynamics": {"method": "Our harmonic sums over the same r²SCAN+rVV10 modes of our DFT code, at constant volume.", "known_error": "They weren't checked against measurements. They leave out anharmonicity, expansion, the glass transition and the configurational entropy.", "heat_capacity_j_per_g_k": {"100 K": 0.17, "150 K": 0.255, "200 K": 0.323, "250 K": 0.377, "300 K": 0.418, "400 K": 0.473, "500 K": 0.507, "600 K": 0.529}, "vibrational_entropy_at_300_k_j_per_k_and_mole_of_atoms": 18.4, "zero_point_energy_mev_per_atom": 77.9}, "vibrations": {"method": "Our sums over the same harmonic r²SCAN+rVV10 modes and Allen–Feldman diffusivities of our DFT code, with the cells pooled. A participation ratio is 1 where all atoms share a mode's energy equally.", "known_error": "They weren't checked against measurements. In four cells of various glasses, VASP's wavenumbers agreed within about 5 cm⁻¹ (root mean square). So small a cell describes the lowest band poorly, and overstates a localised mode's participation ratio.", "columns": ["per cent of the modes", "their mean diffusivity in mm²/s", "per cent of the conductivity at 300 K", "their mean participation ratio at Γ", "per cent of the infrared intensity at Γ, by the Born charges of every cell"], "by_wavenumber_per_cm": {"0 to 100": [8.2, 0.599, 23.3, 0.26, 1.0], "100 to 200": [17.7, 0.404, 32.7, 0.34, 5.0], "200 to 300": [15.7, 0.272, 18.2, 0.36, 8.6], "300 to 400": [11.7, 0.192, 8.6, 0.3, 10.5], "400 to 500": [11.4, 0.19, 7.1, 0.27, 15.1], "500 to 600": [11.3, 0.188, 5.9, 0.24, 15.5], "600 to 700": [8.3, 0.15, 2.9, 0.15, 9.5], "700 to 800": [4.9, 0.072, 0.6, 0.09, 5.8], "800 to 900": [3.5, 0.067, 0.3, 0.06, 7.1], "900 to 1000": [3.6, 0.077, 0.3, 0.07, 9.5], "1000 to 1100": [2.8, 0.104, 0.2, 0.06, 9.5], "1100 to 1200": [0.9, 0.081, 0.0, 0.03, 2.8], "1200 to 1300": [0.1, 0.024, 0.0, 0.02, 0.3]}}, "dielectric_response": {"method": "Perturbation theory in r²SCAN+rVV10 by our DFT code, on a shifted 2×2×2 mesh, with the ions' part from the harmonic modes at Γ. One soft mode can dominate that part in a cell, so these are medians over every cell.", "known_error": "These weren't themselves checked against measurements. In 356 oxide cells both constants were a median 2% above those of a method in VASP, whose static constant erred by about 25% against measured oxides. That one was 1.6 to 1.8 times too high for five of nine films with much La or Zr, and only 0.4 to 0.6 of the four highest measured constants, those of Nb₂O₅, SrTa₂O₆, LaLuO₃ and a bismuth borate.", "electronic_dielectric_constant": 3.65, "static_dielectric_constant": 11.9, "mean_born_charges_e": {"O": -1.93, "Si": 3.44, "Sn": 3.99}}, "run_times": ["r²SCAN+rVV10 relaxation, perturbation theory with a field and Allen–Feldman sums in our DFT code, 6 runs (99 to 102 atoms): 570 to 641 s each on 16 vCPUs (AMD EPYC)."]}